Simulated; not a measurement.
{"formula": "Cu2CdSiTe2Se2", "space_group": "Fmm2", "property": "point defect", "of": {"defect": "interstitial H"}, "method": {"name": "r²SCAN+rVV10 supercell at one k-point, searched from several starting structures in PBEsol, corrected for its size, and set against HSE06's band edges", "program": "VASP 6.6.1, with our DFT code for the band edges and the permittivity, and pydefect 0.10.1 for the correction", "known_error": "Hydrogen's levels were 0.07 eV from measured ones on average in eight semiconductors; formation energies were 0.5 eV off for Schottky and Frenkel pairs, nearly all in halides, and a like calculation of neutral oxygen vacancies was 0.8 eV off."}, "notes": ["Charges from +1 to −1 were calculated, in a supercell of 48 atoms whose images lie 11.0 Å apart. There, at one mean-value k-point, away from Γ, VASP relaxed twelve defect structures with PBEsol, and then, with r²SCAN+rVV10, the best at each charge that the defect held. A relaxation stops, often at its first step in the second functional, once it is predicted to gain under 4 meV more in the first or 8 meV in the second, and that gain is counted. One that runs out of steps may have up to 50 meV left. The size correction (after Kumagai and Oba) uses a static permittivity of 11.5 to 12.5 by axis.", "H₂ is taken as no richer than at 1000 K and 1 bar, and all else is at 0 K.", "Only its likeliest places were calculated, so a lower one may have been missed. Only the nearest neighbours are listed, so longer bonds may be left out.", "The remaining notes are on the crystal's structure and ground state.", "r²SCAN+rVV10 puts Cu's and Ag's filled d levels too high, so such a compound's gap is typically 0.6 to 1.1 eV too narrow, and can close."], "values": {"host_band_gap_eV": 1.18, "stable_charges": [1, -1], "transition_levels": [{"charges": "+1/-1", "above_valence_band_eV": 0.51, "below_conduction_band_eV": 0.68}], "formation_energy_with_fermi_level_at_valence_band_top_eV": {"+1": 1.25, "-1": 2.26}, "formation_energy_with_fermi_level_in_mid_gap_eV": 1.67, "growth_for_these_energies": {"favours_the_defect": "most", "chemical_potentials_from_elements_at_0_K_eV": {"H": -0.71}, "in_equilibrium_with": ["H₂ gas at 1000 K and 1 bar"]}}, "structure": {"cell": {"a": 8.347, "b": 8.419, "c": 11.27}, "sites": [["Cu", "8b", 0.25, 0.25, 0], ["Cd", "4a", 0, 0, 0.2271], ["Si", "4a", 0, 0, 0.7296], ["Te", "8c", 0, 0.2308, 0.8715], ["Se", "8d", 0.2215, 0, 0.6047]], "relaxed_in": "r²SCAN+rVV10", "starting_structure": "a calculated one from the Open Quantum Materials Database"}, "ground_state": {"method": "r²SCAN+rVV10", "program": "our DFT code", "energy_above_hull_meV_per_atom": 32, "magnetic_order": "none"}, "notes_on_the_results": {"notes": ["Aligned by the mean electrostatic potential, HSE06's valence-band top lies 0.47 eV below r²SCAN+rVV10's, and its conduction-band bottom 0.14 eV above r²SCAN+rVV10's, whose gap is 0.57 eV with the supercell's settings. These values leave out spin–orbit coupling, which narrows the ground state's gap by 0.09 eV. Unless it is said below, a deep level stays put while those edges move, so its depth changes by that edge's shift.", "The level (+1/−1) takes more than one electron at once (negative U), and there the charge 0 lies 0.46 eV higher by a hydrogen-like estimate.", "At a charge of +1, it has 1 Se at 1.55 Å and 1 Cu at 1.86 Å. At a charge of −1, it has 1 Si at 1.49 Å."]}, "run_times": {"this_property": ["Our DFT code, r²SCAN single point, 2 runs (8 atoms): 12 s (4×4×4 k-mesh) and 23 s (200 k-points) on 4 vCPUs (AMD EPYC).", "Our DFT code, r²SCAN single point with band energies, 4 runs (8 atoms): from 16 s (5×5×5 k-mesh, bands at 4 k-points) to 46 s (128 k-points, bands at 110 k-points) on 4 vCPUs (AMD EPYC), summing to 99 s.", "Our DFT code, HSE06 single point with band energies (8 atoms, 75 k-points, bands at 1 k-point): 63 s on 16 vCPUs (AMD EPYC).", "Our DFT code, r²SCAN DFPT Γ-point phonons, permittivity and Born charges with their ground state (8 atoms, 200 k-points, further k-points of its own for the field's response): 97 s on 16 vCPUs (AMD EPYC).", "pydefect, finite-size charge corrections, 12 runs: 1 to 2 s each on 4 vCPUs (AMD EPYC), summing to 23 s.", "Its runs, timed or not, include those on the perfect crystal, and any on an element, but not those behind its hull of competing phases."]}}